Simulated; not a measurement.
{"formula": "RbTaV2O8", "space_group": "Pnma", "property": "surface energy and band edges", "of": {"face": "(0 0 1)", "termination": "Rb, with half a plane of O at 0.22 Å, O (out of 5 O) at 0.77 Å, O at 1.54 Å, half a plane of V at 1.78 Å, V at 2.36 Å, 4 O (out of 5 O) at 2.73 Å, half a plane of O at 3.24 Å and 2 Ta at 4.03 Å beneath it as cut"}, "method": {"name": "r²SCAN on a slab", "program": "dft"}, "notes": ["The cut isn't flat, but goes round some atoms.", "The cut breaks 19.2 Rb–O (2.90 to 3.45 Å) and 2.4 Ta–O (1.97 Å) bonds per nm², for the two new faces together.", "The slab is bare and stoichiometric. A learned potential (PET-OMat) chose its cut and starting positions, from which r²SCAN relaxed it, with its middle held.", "The values leave out spin–orbit coupling.", "The remaining notes are on the crystal's structure and ground state.", "In a chromate or an alkali metal's vanadate, the gap in r²SCAN can be too wide, as four were by 15 to 23% in our tests."], "caution": "Some of these results are doubtful; see the notes after them.", "structure": {"cell": {"a": 14.904, "b": 5.595, "c": 9.088}, "sites": [["Rb", "4c", 0.1108, 0.25, 0.0562], ["Ta", "4c", 0.16, 0.25, 0.5033], ["V", "4c", 0.3362, 0.25, 0.2476], ["V", "4c", 0.4388, 0.25, 0.816], ["O", "4c", 0.0386, 0.25, 0.5866], ["O", "4c", 0.282, 0.25, 0.4193], ["O", "4c", 0.4427, 0.25, 0.2739], ["O", "4c", 0.4573, 0.25, 0.6405], ["O", "8d", 0.1241, 0.0035, 0.3601], ["O", "8d", 0.1957, 0.0014, 0.6469]], "relaxed_in": "r²SCAN", "starting_structure": "a calculated one from the Materials Project", "slab": {"atoms": 144, "thickness_A": 27.3, "surface_cell": {"a": 5.6, "b": 14.9, "gamma": 90.0}}}, "values": {"surface_energy_J_per_m2": null, "ionisation_energy_eV": null, "electron_affinity_eV": null}, "ground_state": {"method": "r²SCAN", "program": "dft", "energy_above_hull_meV_per_atom": 0, "magnetic_order": "none"}, "notes_on_the_results": {"notes": ["More than 3.5 Å below the face, neighbouring atoms move 0.6 Å against each other as the slab relaxes, so it may no longer be a piece of this crystal. So its figures are unreliable, and none is given as a value."], "on_the_method": {"known_error": "None applies, since it gives no value."}}, "run_times": {"this_property": ["The learned potential PET-OMat, first guess at the structure, which DFT may not use (48 atoms): 18 s on 4 vCPUs (AMD EPYC).", "The learned potential PET-OMat, screening and relaxations of candidate slabs, 4 runs: from 2.8 min (at most 128 atoms, 1 face) to 22 min (at most 200 atoms, 8 faces) on 16 vCPUs, summing to 39 min.", "r²SCAN relaxation in a fixed cell, 5 runs (cell with vacuum): from 34 s (48 atoms, 6 k-points, 8 steps) to 4.4 min (144 atoms, 6 k-points, 11 steps) on 16 vCPUs (Intel Xeon), summing to 12 min.", "r²SCAN single point, 8 runs: from 15 s (48 atoms, 24 k-points) to 2.7 min (144 atoms, 8 k-points, cell with vacuum) on 16 vCPUs (Intel Xeon), summing to 9.2 min.", "r²SCAN single point (48 atoms, 6 k-points, cell with vacuum): 51 s on 4 vCPUs (Intel Xeon).", "r²SCAN single point with band energies, 3 runs: from 17 s (48 atoms, 18 k-points, bands at 1 k-point) to 7.4 min (144 atoms, 8 k-points, bands at 18 k-points, cell with vacuum) on 16 vCPUs (Intel Xeon), summing to 11 min.", "r²SCAN single point with band energies (48 atoms, 8 k-points, bands at 1 k-point): 24 s on 4 vCPUs (Intel Xeon).", "HSE06 single point with band energies (48 atoms, 8 k-points, bands at 2 k-points): 40 s on 32 vCPUs (Intel Xeon).", "HSE06 single point (48 atoms, 6 k-points, cell with vacuum): 2.4 min on 16 vCPUs (Intel Xeon).", "Together these used 20 vCPU-hours.", "These runs were for 3 cuts of its faces together."]}}